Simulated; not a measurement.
{"title": "Diffusion of Co through OsAl, by Os vacancies", "series": ["Co in intermetallic compounds, on a host atom's site", "Guests in OsAl, on the Os site"], "method": "Plane-wave PAW DFT in our DFT code, in a neutral periodic cell of the ideal crystal, of fixed size, at 0 K, with no zero-point energy or spin–orbit coupling. The learned potential PET-MAD-S 1.6 proposed starting structures, and gives none of the values. r²SCAN relaxed them with quicker settings: a 2×2×2 k-mesh, a smearing of 0.2 eV, coarser grids, larger cores for a host's late metals, and plane waves that fade out around 390 eV. r²SCAN's energies are single points at those structures, on a 5×5×5 mesh (interpolated from a coarser one) with that cutoff at 570 eV and a search for lower electronic and magnetic states, and are extrapolated from a smearing of 0.1 eV to none. PBEsol, RPBE and optB86b-vdW gave single points on the coarse mesh, with spin only where r²SCAN has moments and with those structures stretched to each one's own lattice, and take r²SCAN's correction for the mesh.", "search": "The potential found 7 forms and tried 41 paths between them. r²SCAN then made 8 relaxations, screened the saddles that could matter by single points, and made 4 climbing-image elastic bands, from bent starts. No saddle's vibrations were calculated. The search allows one vacancy, within 5.4 Å of the guest, and at most one host atom on a wrong site, so it leaves out clusters of vacancies. This is diffusion through the perfect lattice, while in a real film grain boundaries are often much faster.", "definitions": "The migration barrier is the highest saddle of the lowest path found on which the guest can travel without end, over the defect's lowest form. The pair has to travel as a whole, so the vacancy must also get round the guest, or leave it and come back. A binding energy is positive where the two attract. The activation energies are the highest saddle over the lone guest on its site, with and without the cost of making the vacancy, and hold at low temperature while few guests are paired. But where a vacancy costs less than the binding energy, most guests on these sites are paired in equilibrium, so the one with equilibrium vacancies counts from the pair, and equals the migration barrier. Clusters aren't allowed for. A guest that prefers another sort of site has to pay that difference too. A removed host atom goes to a reservoir at either of two limits. Each is where the host meets that pure element (hexagonal close-packed Os; face-centred cubic Al) or, if that comes first, where the other element's vacancies cost nothing. Each method has its own limits, which are named as in r²SCAN. These are outer bounds, which ignore antisites, the host's other compounds and any that the guest would form. A relaxation volume is by how much the defect would swell a free crystal, and directions are on the conventional cell's three axes.", "known_errors": "Against measurements, the main method's activation energies with equilibrium vacancies, taken at a pure element's chemical potential or midway between the two and not at these records' narrower limits, were 51% off on average (2.25 eV, and at worst 101% too high, for Mo in MoSi₂) for 10 cases in TiC, ZrC, NbC, NiAl, MoSi₂, TiSi₂, CoSi₂ and TiN, and 9 were too high. That misses our mark for the values. The other functionals erred alike. The cell's size and the search's limits explain a part. The rest, which wasn't tested, is probably that real samples are off stoichiometry, and diffuse by clusters of defects or along boundaries. So diffusion in a real film may be many decades faster. The barrier wasn't checked apart from the other terms. In tests, a final mesh 1.6 times as dense moved 9 barriers by 0.01 eV on average (0.4% of their size, and 0.03 eV at most), and 21 vacancies' formation energies by 0.03 eV on average (1.4% of their size, and 0.13 eV at most). Cells of twice the size moved 14 barriers by 0.09 eV on average (3.0% of their size, and 0.39 eV at most), and 12 vacancies' formation energies by 0.07 eV on average (2.3% of their size, and 0.29 eV at most). VASP in our DFT code's place moved 7 barriers by 0.01 eV on average (0.3% of their size, and 0.02 eV at most), and 4 vacancies' formation energies by 0.01 eV on average (0.3% of their size, and 0.02 eV at most). The search can miss a lower path or form. Of 53 routes that a test searched again, twice as hard and with other potentials, 4 ended with a saddle or a resting form over 0.1 eV lower, and 2 with one that much higher, by up to 23% of the barrier. Binding energies are less sure in proportion. The denser mesh moved 7 of them by 0.03 eV on average (9% of their size, and 0.06 eV at most), and the larger cells moved 10 by 0.04 eV (10%, and 0.14 eV at most).", "doubts": ["Some of these results are doubtful; see the notes after them."], "host": {"name": "OsAl", "structure": "CsCl type", "space_group": "Pm-3m (221)", "r²SCAN lattice constants, Å": [2.998, 2.998, 2.998], "r²SCAN bulk modulus, GPa": 253, "supercell": "108 sites, at least 12.72 Å from their images", "formation energy, eV per atom": {"r²SCAN": -0.44, "PBEsol": -0.35, "RPBE": -0.36, "optB86b-vdW": -0.37}, "r²SCAN mean Bader charges, e": {"Os": -2.29, "Al": 2.29}, "r²SCAN chemical potentials, in eV from the pure elements'": {"Os-rich": {"Os": 0.0, "Al": -0.89}, "Al-rich": {"Os": -0.89, "Al": 0.0}}}, "values": {"migration barrier, eV": {"r²SCAN": 2.76, "PBEsol": 2.94, "RPBE": 2.73, "optB86b-vdW": 2.84}, "vacancy's formation energy, eV": {"against pure Os": {"r²SCAN": 1.46, "PBEsol": 1.39, "RPBE": 1.25, "optB86b-vdW": 1.36}, "Os-rich": {"r²SCAN": 1.46, "PBEsol": 1.39, "RPBE": 1.25, "optB86b-vdW": 1.36}, "Al-rich": {"r²SCAN": 0.57, "PBEsol": 0.69, "RPBE": 0.53, "optB86b-vdW": 0.63}}, "activation energy with equilibrium vacancies, eV": {"Os-rich": {"r²SCAN": 4.18, "PBEsol": 4.27, "RPBE": 3.93, "optB86b-vdW": 4.15}, "Al-rich": {"r²SCAN": 3.29, "PBEsol": 3.56, "RPBE": 3.21, "optB86b-vdW": 3.41}}, "binding energy of the lowest pair, eV": {"r²SCAN": 0.04, "PBEsol": 0.06, "RPBE": 0.06, "optB86b-vdW": 0.06}, "activation energy at a fixed concentration of vacancies, eV": {"r²SCAN": 2.72, "PBEsol": 2.88, "RPBE": 2.68, "optB86b-vdW": 2.78}, "r²SCAN binding energy of a pair 5.19 Å apart, eV": 0.0, "the path's highest hop that moves the guest": {"in which": "an atom of Al moves 2.5 Å and the guest moves 2.45 Å", "its top over the lowest pair, eV": {"r²SCAN": 2.59, "PBEsol": 2.93, "RPBE": 2.64, "optB86b-vdW": 2.82}}, "directions": "That barrier is for travel in all three dimensions.", "agreement": "r²SCAN, PBEsol, RPBE and optB86b-vdW put the migration barrier from 2.73 to 2.94 eV, a spread of 8% of r²SCAN's value."}, "rates": {"about": "Each is log₁₀ of a rate in s⁻¹, as ν exp(−E/kT) with that functional's energy. ν is 2.7 THz, the frequency in a sine-shaped well of the limiting hop's r²SCAN height, length and mass. That leaves out the entropy and the number of equivalent hops, which can add two or more decades, and an error of 0.1 eV is 0.75 decades at 400 °C.", "one pair's passages over the highest saddle": {"100 °C": {"r²SCAN": -24.9, "PBEsol": -27.3, "RPBE": -24.5, "optB86b-vdW": -25.9}, "400 °C": {"r²SCAN": -8.2, "PBEsol": -9.6, "RPBE": -8.0, "optB86b-vdW": -8.8}, "800 °C": {"r²SCAN": -0.5, "PBEsol": -1.4, "RPBE": -0.4, "optB86b-vdW": -0.9}}}, "the lowest form, in r²SCAN": {"form": "The guest is on a site of Os, 0.05 Å from its centre. Empty site: Os (3.1 Å from the guest).", "guest's nearest atoms' distances, Å": {"Al": [2.54, 2.54, 2.54, 2.54, 2.61, 2.61, 2.61, 2.61], "Os": [2.96, 2.96, 2.97, 2.97, 2.97]}, "guest's Bader charge, e": -1.09, "guest's Bader volume, Å³": 16.8, "guest's moment, μB": 0.63, "relaxation volume, Å³": -4.7, "atoms around the guest (x y z from it, Å)": "Al -1.49 1.49 -1.43; Al 1.49 1.49 -1.43; Al 1.49 -1.49 -1.43; Al -1.49 -1.49 -1.43; Al 1.48 -1.48 1.56; Al -1.48 -1.48 1.56; Al 1.48 1.48 1.56; Al -1.48 1.48 1.56; Os 0.00 0.00 -2.96; Os 0.00 2.96 0.07; Os 0.00 -2.96 0.07; Os 2.96 0.00 0.07; Os -2.97 0.00 0.07"}, "the highest saddle, in r²SCAN": {"on a hop in which": "an atom of Os moves 3.07 Å", "that atom's nearest atoms' distances, Å": {"Al": [2.4, 2.4, 2.42, 2.42]}, "guest's nearest atoms' distances, Å": {"Al": [2.38, 2.52, 2.54, 2.56, 2.57, 2.58, 2.59, 2.59], "Os": [2.93, 2.94, 2.94, 3.03, 3.03]}, "guest's Bader charge, e": -1.15, "guest's Bader volume, Å³": 15.6, "guest's moment, μB": 0.0, "relaxation volume, Å³": -1.6, "atoms around the guest (x y z from it, Å)": "Al 1.30 1.50 1.31; Al -1.43 -1.49 -1.43; Al -1.44 1.52 -1.44; Al 1.54 -1.45 -1.44; Al -1.45 -1.45 1.54; Al 1.55 -1.37 1.55; Al 1.49 1.53 -1.46; Al -1.47 1.53 1.48; Os 0.06 -2.93 0.06; Os 0.03 0.03 -2.94; Os -2.94 0.03 0.03; Os 3.03 0.10 0.05; Os 0.04 0.09 3.03; Os 0.00 3.10 0.00"}, "path": {"about": "Energies here are r²SCAN's with the quicker settings, over form A, which is the lowest with the final ones. These hops can be repeated without end, and each round advances the guest by 2.12 Å along [1 1 0] on average.", "forms": {"A": {"energy, eV": 0.0, "form": "The guest is on a site of Os, 0.05 Å from its centre. Empty site: Os (3.1 Å from the guest)."}, "B": {"energy, eV": 0.02, "form": "The guest is on a site of Os, 0.0 Å from its centre. Empty site: Os (5.2 Å from the guest)."}, "C": {"energy, eV": 0.03, "form": "The guest is on a site of Os, 0.01 Å from its centre. Empty site: Os (4.2 Å from the guest)."}, "D": {"energy, eV": 1.4, "form": "The guest is on a site of Al, 0.14 Å from its centre. Empty or shared site: Os (2.5 Å from the guest). An atom of Al (2.6 Å from the guest) stands on a site of Os."}}, "hops": [{"from": "B", "to": "C", "in which": "an atom of Os moves 3.07 Å", "top, eV": 2.79}, {"from": "C", "to": "D", "in which": "an atom of Al moves 2.5 Å and the guest moves 2.45 Å", "top, eV": 2.65}, {"from": "D", "to": "D", "in which": "an atom of Al moves 2.44 Å and an atom of Al moves 2.44 Å", "top, eV": 2.79}, {"from": "D", "to": "C", "in which": "an atom of Al moves 2.5 Å and the guest moves 2.45 Å", "top, eV": 2.65}, {"from": "C", "to": "B", "in which": "an atom of Os moves 3.07 Å", "top, eV": 2.79}]}, "notes_on_the_results": {"doubts": ["A host atom's hop limits the path, and atoms can take wrong sites well under its top. Cycles with two host atoms on wrong sites weren't tried, so the barrier is an upper bound."]}, "run_times": ["r²SCAN relaxation of the perfect supercell, in our DFT code (108 atoms): 31 s on 16 vCPUs (AMD EPYC).", "r²SCAN single points at the full cutoff, on the fine mesh with a search for lower electronic states, and on the coarse mesh, in our DFT code, 8 runs (107 to 108 atoms): 34 to 61 s each on one H100.", "single points in PBEsol, RPBE, optB86b-vdW, in our DFT code, 4 runs (107 to 108 atoms): 12 to 86 s each on one H100.", "relaxations of a reference crystal or molecule in each functional, in our DFT code, 8 runs (1 to 2 atoms): 6 to 39 s each on 8 vCPUs (AMD EPYC).", "a search for forms and paths with the learned potential PET-MAD-S 1.6, which only proposes structures (107 atoms): 680 s on 8 vCPUs (Intel Xeon).", "a stretch of the search for the lowest path, which is many r²SCAN relaxations and elastic bands, in our DFT code (107 atoms): 251 s on one H100.", "a search for single sites' forms with the learned potential PET-MAD-S 1.6, which only proposes structures, 2 runs (107 to 108 atoms): 74 to 306 s each on 4 vCPUs (AMD EPYC, Intel Xeon).", "r²SCAN relaxations of one site, in our DFT code, 2 runs (107 to 108 atoms): 28 to 155 s each on 8 vCPUs (AMD EPYC, AMD EPYC 9755)."]}